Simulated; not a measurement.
{"formula": "Ba2RhGa", "space_group": "R3m", "property": "phonon-limited electrical resistivity", "method": {"name": "An attempt at harmonic phonons and their coupling to the electrons by linear response in r²SCAN, without spin–orbit coupling, and then at the Boltzmann equation, whose result our own script scales to the converged plasma energy", "program": "dft", "known_error": "In our tests it gave 0.35 to 1.6 times the measured resistivities of 37 compounds, and typically 0.85 times."}, "notes": ["The second relaxation and the linear response have no dispersion forces."], "caution": "Some of these results are doubtful; see the notes after them.", "values": {"resistivity_300K_microohm_cm": null}, "structure": {"cell": {"a": 4.381, "c": 26.197}, "sites": [["Ba", "3a", 0, 0, 0], ["Ba", "3a", 0, 0, 0.1677], ["Rh", "3a", 0, 0, 0.4168], ["Ga", "3a", 0, 0, 0.7505]], "relaxed_in": "r²SCAN+rVV10", "starting_structure": "a calculated one from the Open Quantum Materials Database"}, "ground_state": {"method": "r²SCAN+rVV10", "program": "dft", "energy_above_hull_meV_per_atom": 22, "magnetic_order": "ferromagnetic", "kind_of_order_is_decided_in_this_method": false}, "notes_on_the_results": {"notes": ["No value is given. The ground state has moments, which a run in PBEsol didn't keep, and this calculation is of the crystal without them.", "The run's numbers follow all the same. They may be far off.", "The DFT code relaxed the crystal again in r²SCAN, where its volume is 3.4% larger. Linear response gave its harmonic phonons and their coupling to the electrons, on a mesh that stands for a supercell 16 Å wide. The electrons' smearing of 0.4 eV, with which the phonons were calculated, can hide a weak charge-density wave. For the sums over the Fermi surface, the phonons and their coupling were interpolated onto a much denser mesh.", "By the Boltzmann equation, phonons give a perfect crystal 140 μΩ cm at 300 K, as the inverse of its mean conductivity. It is 109 in the plane of a and b, and 312 along c.", "Carriers, in r²SCAN: a plasma energy of 2.10 eV, 1.03 states per eV per atom at the Fermi level, and a root mean square speed of 0.25 × 10⁶ m/s. The plasma energy is a root mean square over directions. It is 2.44 in the plane of a and b, and 1.14 along c. The density of states is averaged over much less than 0.1 eV, and a mean over that range differs from it.", "Scattering: λ = 0.57, and λ_tr = 0.67 with each collision counted by how much it turns the current. Half of λ_tr comes from phonons under 7.1 meV. The lifetime, by Drude's formula, is 7.96 fs.", "In μΩ cm, the resistivity is 1207 λ_tr over the square of the plasma energy in eV, times 0.99 for how fully 300 K excites the phonons, and times 0.77 for the rest: the current favours the states that scatter least, and the bands change within kT of the Fermi level. With only the temperature and the phonons' excitation changed, as in Ziman's formula, it rises by 0.341% per K at 300 K, and falls to 31.1 μΩ cm at 77 K, where that formula errs high. Half of the resistivity at 77 K comes from phonons under 6.5 meV.", "The mean free path, weighted by the current, is 2.65 nm. That is so short that a real crystal's resistivity would begin to saturate, below this value. A square wire 8 nm wide along b, the best of three directions at right angles, would have 131 μΩ cm, if its walls scatter every electron diffusely. Wires in other directions may differ: in our two tests on cubic metals, they gave up to 7% more in NiAl, and about twice as much in ReO₃.", "By Drude's formula, the resistivity is scaled from the plasma energy on the Fermi surface's mesh to the converged one. The mean free path isn't scaled, and its change with the mesh isn't given. With an eighth of the points on the mesh for the Fermi surface, the resistivity comes out within 1%, and the wire's differs by under 1%. The full mesh's density of states is within 3% of the converged one. There were 2 runs, in which the phonons' mesh, the k-points and the Fermi surface's mesh stood for supercells of the following widths. At 14, 27 and 81 Å, the softest phonons depended much on their interpolation, and λ was 0.57. The run at 16, 31 and 93 Å gave this result. At q = (0, 0, 1.5) and q = (0.5, 0, 0.5) in the reciprocal axes of the cell that is given, where a distortion would double the primitive cell, the phonons are merely interpolated, so an instability there could be missed. Plainly interpolated, some phonons would be imaginary, and only their correction on a finer mesh of k-points makes them real, so λ is rougher than usual.", "The remaining notes are on the crystal's structure and ground state.", "The crystal's relaxation began in space group Cm with 4 atoms in the primitive cell, and ended within 0.03 Å of the higher symmetry of space group R3m.", "The magnetic order is undecided, since no order with opposed spins was tried. DFT often gives a metal weak moments that the real one lacks, so this one's may not be real."]}, "run_times": {"this_property": ["r²SCAN single point (4 atoms, 64 k-points): 5 s on 4 vCPUs (Intel Xeon).", "r²SCAN relaxation, 2 runs (4 atoms, 5 steps): 22 s (196 k-points) and 29 s (338 k-points) on 4 vCPUs (Intel Xeon).", "r²SCAN relaxation (4 atoms, 1,350 k-points, 3 steps): 12 s on 16 vCPUs (Intel Xeon).", "r²SCAN DFPT electron–phonon coupling with its ground state, Boltzmann resistivity and Eliashberg equations, 2 runs (4 atoms): 13 min (128 k-points, 16-point q-mesh, 3,456-point fine k- and q-mesh) and 72 min (200 k-points, 25-point q-mesh, 5,400-point fine k- and q-mesh) on 16 vCPUs (Intel Xeon).", "Together these used 23 vCPU-hours."]}}